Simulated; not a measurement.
{"step": "Ni(PF3)4* → Ni(PF3)3* + PF3*", "covered_by": "CH3*, 6 in the cell, or 3.9 a nm²", "face": "NiSi(111)", "about": "Part of a network of reactions for the thermal atomic layer deposition of NiSi on itself. The slab was cut from the crystal at rev-vdW-DF2's lattice (a = 5.156, b = 3.364, c = 5.600 Å), and is 8.2 Å thick, with its lowest 57% of atoms held and Ni and Si outermost. In rev-vdW-DF2 it had the lowest surface energy, by only 1 to 3%, of 39 endings of 9 low-index faces that aren't polar, each in its smallest cell, at chemical potentials midway between those of the film's equilibria with its two neighbouring solids. In rev-vdW-DF2's tests of this slab with Cl, CO and an adatom, a finer k-mesh than the energies' moved an energy of adsorption by up to 0.01 eV (0.8%), a wider cell (where the site was the same) by 0.009 eV (0.7%), and more held layers by 0.03 eV (2.3%), where the percentages are of those energies' mean size.", "method": "Plane-wave PAW DFT in our DFT code. rev-vdW-DF2 made the structures and vibrations, from starts that learned potentials proposed, and r²SCAN+rVV10, optB88-vdW and RPBE are single points on those structures. optB88-vdW is close kin to rev-vdW-DF2, so their agreement shows little. RPBE has no dispersion, so it binds large fragments too weakly, to the slab and to each other. A star marks what is adsorbed. Energies are electronic, with no zero-point energy unless they say so. PET-MAD ran with D3 dispersion. The slab is Ni56Si64, with its lowest 68 atoms held, in a cell of 1.54 nm² by 30 Å, with a dipole correction. Its k-mesh is 2×2 shifted for structures and 3×3 shifted for energies, which are extrapolated from a Gaussian smearing of 0.2 eV. Each energy had a search for lower electronic states. rev-vdW-DF2's also tested for a magnet, and the other methods have spin only where it found one. In a bond or a structure the slab's atoms are marked (s) and the layer's (l), and z is from the slab's highest atom under the layer alone. Atoms count as bonded within 1.22 times the sum of their covalent radii plus 0.1 Å, and hollows of different stacking aren't told apart. Wavenumbers are with the slab held still, so by the reduced mass the stretch of a bond to one of its atoms is too low, by up to about half where that atom is much the lighter. The layer is held still too, so the stretch of a heavy atom's bond to one of its light atoms can be several times too low. The layer's copies are spectators, and whatever the equation names is added to them. Every structure has that same count, which stay whole on the slab but are arranged anew, and its energy is taken against the layer alone, as its own search arranged it, which needn't be the lowest way. What is added can squeeze the spectators into the rest of a small cell, which can cost more than on a wide face at this coverage. Only a metal atom that is added, bare or in a complex, may bond to spectators, and not if one of its ligands is their like. Any other bond to one counts as another species, and so as another step. Whether such a layer would form, or last at a process's temperature, isn't tested here. Each reactant and product is at its lowest found, in a cell of its own with the whole layer. But Ni(PF3)4* was sought by landing the free molecule, so a lower form may lie behind a barrier. A path may pass through such a form, and the values still count from the given one.", "the_layer_alone_in_rev-vdW-DF2": {"copies_by_their_bonds": {"C to 1 Si": 6}}, "search": "The learned potential PET-MAD began 18 scans and 40 guesses with the bonds half made, tried tops in 80 further arrangements of the spectators, and refined the lowest. A further search put DFT's top on the clean face among the spectators. DFT tried only the lowest few paths, and a lower one may exist. Moves between sites, of the spectators too, are taken to be faster than the step.", "known_errors": ["Against 15 barriers of small molecules on Ru, Rh, Ir and NiAl, derived from measurements (three are those of functionals that match molecular beams, one of them RPBE), the mean absolute error was 0.41 eV (46% of the mean size) in rev-vdW-DF2, 0.50 (55%) in r²SCAN+rVV10, 0.35 (39%) in optB88-vdW and 0.16 (18%) in RPBE. On average rev-vdW-DF2 put the 7 from the gas 0.56 eV (77%) too low, the 5 splittings on the surface 0.29 eV (31%) too low and the 3 recombinations 0.28 eV (22%) too high. In rev-vdW-DF2, 29 differences between them of over 0.2 eV (0.87 on average) were 58% off, and 86% had the right sign. So rev-vdW-DF2 missed our pass mark (0.2 eV and 25%, with differences under 50% off and 85% right in sign). RPBE met it. Trends between faces are barely tested. No measured case had a halogen, a precursor or a large ligand, or was on Mo or a silicide.", "In all 26 whole reactions that were checked against tabulated enthalpies (of metal halides, carbonyls and RuO₄), all four methods put the way from the gaseous precursor to the film too far uphill, by a mean 1.6 to 1.9 eV a molecule (47% to 57% of the mean size). Their spread doesn't show this error, and how it's shared among the steps is unknown.", "That check is of clean faces. Among spectators only two values were checked, water's binding among O on Ru and CO's barrier to burning among O on Rh (with 0.44 of a layer, against the measured 0.5), and the mean absolute error was 0.18 eV (20% of the mean size) in rev-vdW-DF2, 0.33 (37%) in r²SCAN+rVV10, 0.18 (21%) in optB88-vdW and 0.27 (30%) in RPBE. These are too few for a pass.", "A lower arrangement may exist. A fragment that is no step's reactant has seldom had such a start.", "Of 161 random states and tops on covered faces, a search twice as long from another seed found one lower by over 0.1 eV for 29 (18%), by 1.12 eV at most, and only a higher one for 25. It found one for 1 of the 2 that had none.", "In 14 random cases with no spin in the narrower cells, VASP's r²SCAN+rVV10 gave the saddles' heights over their two ends within 0.008 eV of this program's on average (1.0% of their mean size), and 0.04 eV at worst."], "outcome": "The top is a saddle that was converged on DFT's forces, with a negative curvature along its mode. DFT relaxations from its two sides gave the structures before and after it. Those could stop at 0.05 eV/Å, so either may be a shelf and no true minimum.", "top_above_the_reactants_eV": {"covered": {"rev-vdW-DF2": 1.37, "r²SCAN+rVV10": 1.39, "optB88-vdW": 1.29, "RPBE": 2.54, "range": "1.25 eV, 76% of their mean size (0.10 eV without RPBE)"}, "clean": {"rev-vdW-DF2": 0.93, "r²SCAN+rVV10": 0.93, "optB88-vdW": 0.91, "RPBE": 1.56}}, "top_above_the_free_molecule_eV": {"covered": {"rev-vdW-DF2": 0.88, "r²SCAN+rVV10": 0.81, "optB88-vdW": 0.56, "RPBE": 2.8, "range": "2.24 eV, 177% of their mean size (0.32 eV without RPBE)", "signs": "agree"}, "clean": {"rev-vdW-DF2": 0.4, "r²SCAN+rVV10": 0.3, "optB88-vdW": 0.18, "RPBE": 1.81}}, "rise_of_the_top_from_the_clean_face_eV": {"rev-vdW-DF2": 0.49, "r²SCAN+rVV10": 0.52, "optB88-vdW": 0.38, "RPBE": 0.99, "range": "0.61 eV, 103% of their mean size (0.14 eV without RPBE)", "signs": "agree"}, "rates": {"about": "By transition-state theory, at kT/h over the highest in free energy of the top and the two sides, with no tunnelling, diffusion or count of equivalent paths. Where two fragments meet, a constant is per site, and is to be multiplied by both coverages. The adsorbate's atoms vibrate harmonically on a rigid slab, with imaginary modes and those under 50 cm⁻¹ raised to that, which understates the entropy of what is loosely bound. They leave out the layer's own vibrations and the entropy of its arrangements. The products apart have no energy here, so no rise to them is counted.", "°C": [200, 300, 400], "forward": {"rev-vdW-DF2_zero_point_change_to_the_top_eV": -0.04, "rev-vdW-DF2_prefactor_over_the_top_at_300_°C_per_s": "2.4e+11", "log10_rate_constant_per_s": {"rev-vdW-DF2": [-2.8, -0.3, 1.5], "r²SCAN+rVV10": [-3.0, -0.5, 1.3], "optB88-vdW": [-1.9, 0.4, 2.1], "RPBE": [-15.3, -10.6, -7.3], "range": [13.4, 11.0, 9.4], "range_without_RPBE": [1.1, 0.9, 0.8]}}, "from_the_gas": {"about": "Of an ideal gas that is trapped at every collision, and then either leaves or takes this step, on 15 sites a nm². It assumes a free way to where the path begins, which may be a ready hole in the layer, so the real chance may be orders of magnitude lower.", "collisions_per_site_and_s_at_10_Pa": [4000.0, 3600.0, 3300.0], "log10_chance_per_collision_if_the_way_in_is_free": {"rev-vdW-DF2": [-15.3, -13.5, -12.2], "r²SCAN+rVV10": [-14.6, -12.9, -11.7], "optB88-vdW": [-11.9, -10.7, -9.8], "RPBE": [-35.8, -30.4, -26.6], "range": [23.9, 19.7, 16.8], "range_without_RPBE": [3.4, 2.8, 2.4]}}}, "in_rev-vdW-DF2": {"apart": {"Ni(PF3)4*": "it lies clear of the slab"}, "along_the_path": {"before": {"eV_against_the_top_on_the_structures_mesh": -0.92, "parting_Ni1–P11_Å": 2.1, "bonded": "it lies clear of the slab"}, "top": {"eV_against_the_top_on_the_structures_mesh": 0.0, "parting_Ni1–P11_Å": 2.36, "bonded": "no bond to the slab"}, "after": {"eV_against_the_top_on_the_structures_mesh": -1.45, "parting_Ni1–P11_Å": 5.93, "bonded": "Ni to 1 Ni and 1 Si"}}, "at_the_top": {"bonds_to_the_slab_Å": "none, and the nearest contact is 2.90 Å", "own_bonds_Å": {"Ni1–P3": 2.12, "F2–P3": 1.58, "P3–F4": 1.58, "P3–F5": 1.58, "Ni1–P7": 2.13, "F6–P7": 1.59, "P7–F8": 1.58, "P7–F9": 1.58, "Ni1–P11": 2.36, "F10–P11": 1.64, "P11–F12": 1.61, "P11–F13": 1.6, "Ni1–P15": 2.15, "F14–P15": 1.58, "P15–F16": 1.57, "P15–F17": 1.58}, "bader_charge_e": -0.28, "bader_charges_e": {"Ni1": 0.09, "F2": -0.79, "P3": 2.37, "F4": -0.8, "F5": -0.79, "F6": -0.79, "P7": 2.3, "F8": -0.81, "F9": -0.81, "F10": -0.79, "P11": 2.14, "F12": -0.81, "F13": -0.81, "F14": -0.79, "P15": 2.38, "F16": -0.78, "F17": -0.79}, "work_function_eV": {"the_layer_alone": 4.24, "with_it": 4.66}, "wavenumbers_cm-1": "37i 25 26 31 35 43 54 61 70 76 80 87 91 94 104 123 147 150 164 176 186 191 200 211 254 267 275 282 324 338 343 351 353 367 405 467 469 472 487 656 716 763 767 785 794 810 821 828 831 835 857", "to_the_nearest_spectators_Å": ["F9–H(l) 2.40", "F12–H(l) 2.41", "F12–H(l) 2.42"], "structure_Å": "Ni1 0.00 0.00 3.00; F2 -0.84 -1.88 5.35; P3 -1.16 -1.55 3.84; F4 -1.04 -3.03 3.28; F5 -2.73 -1.50 3.96; F6 2.18 -1.57 4.44; P7 1.80 -1.13 2.95; F8 3.26 -0.64 2.57; F9 1.83 -2.58 2.34; F10 -2.19 1.43 4.15; P11 -1.89 1.33 2.54; F12 -1.96 2.93 2.43; F13 -3.41 0.87 2.29; F14 2.20 1.48 4.78; P15 0.66 1.45 4.44; F16 0.12 1.31 5.91; F17 0.44 3.00 4.26; H(l) 3.59 -4.22 2.18; H(l) -1.25 5.23 2.27; H(l) -3.62 4.69 2.35"}}, "notes": ["In RPBE the reactant lies above the free molecule at this structure, so barriers and rates from that state mean little there."], "run_times": ["a search for a fragment's layers with the learned potential PET-MAD (200 atoms): 7,613 s on 16 vCPUs (AMD EPYC).", "anneals by molecular dynamics, and relaxations with a learned potential, and not DFT (144 atoms): 77 s on one shared H100.", "relaxations with a learned potential, and not DFT (144 atoms): 1 s on one shared H100.", "rev-vdW-DF2 relaxation of a slab in our DFT code, 4 runs (144 atoms): 240 to 628 s each on 16 vCPUs (AMD EPYC, Intel Xeon).", "rev-vdW-DF2 single point on a slab in our DFT code, with a search for lower electronic states, 3 runs (144 atoms): 154 to 675 s each on 16 vCPUs (AMD EPYC, Intel Xeon).", "a search for a fragment's poses with the learned potential PET-MAD (137 atoms): 1,362 s on 16 vCPUs (AMD EPYC).", "a search for a step's saddles with the learned potential PET-MAD, 3 runs (137 to 161 atoms): 3,305 to 5,318 s each on 16 vCPUs (AMD EPYC, Intel Xeon).", "a search for a fragment's poses among spectators with the learned potential PET-MAD (161 atoms): 774 s on 16 vCPUs (AMD EPYC).", "rev-vdW-DF2 search for a saddle and its ends in our DFT code, with the learned potential PET-MAD choosing the steps, 2 runs (161 atoms): 419 to 12,614 s each on 16 vCPUs (AMD EPYC, Intel Xeon).", "r²SCAN+rVV10 single point on a slab in our DFT code, with a search for lower electronic states, 2 runs (144 to 161 atoms): 481 to 603 s each on 16 vCPUs (Intel Xeon).", "optB88-vdW single point on a slab in our DFT code, with a search for lower electronic states, 2 runs (144 to 161 atoms): 101 to 287 s each on 16 vCPUs (AMD EPYC, Intel Xeon).", "RPBE single point on a slab in our DFT code, with a search for lower electronic states, 2 runs (144 to 161 atoms): 178 to 334 s each on 16 vCPUs (Intel Xeon).", "a run of our DFT code that needed more memory (161 atoms): 918 s on 16 vCPUs (AMD EPYC).", "rev-vdW-DF2 single point on a slab in our DFT code, with a search for lower electronic states (161 atoms): 649 s on 32 vCPUs (Intel Xeon).", "rev-vdW-DF2 force constants of an adsorbate by finite differences in our DFT code, 3 runs (161 atoms): 1,590 to 2,943 s each on 16 vCPUs (Intel Xeon)."]}